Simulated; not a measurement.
{"formula": "Ba2SrMg", "space_group": "P4/mmm", "property": "optical response and colour of a metal", "method": {"name": "r²SCAN", "program": "dft", "known_error": "In our tests on 21 metals, its reflectance near 633 nm missed the measured one by 4 percentage points in the median, but by 19 to 28 in copper, TiN and AuAl₂, and in an earlier test by 38 in VN."}, "notes": ["The spectrum is that of independent particles, without local fields or spin–orbit coupling. The free electrons' damping isn't calculated, but taken as 0.1 eV. The transitions between bands are smeared by 0.1 eV, and their lifetimes, which would smooth peaks and dips, are left out.", "A reflectance is a flat surface's at normal incidence, and the colour is that of its mirror reflection in daylight. They and ε are means over polarisations. The film is free-standing and has that mean ε, and the sunlight is AM1.5G. The sphere is far smaller than the wavelength, and a value for a range is a mean over photon energy. The dip is the lowest clear local minimum from 390 to 750 nm, and its place is only rough.", "These are the figures of the magnetic order that is given, and can change much with that order. The plasma energy and colour can be far off if the moments are false.", "The lowest plasmon is taken as the first energy at which ε₁ rises through zero with an ε₂ under 2, or under 5 if that zero is sharp. The strongest peak of energy loss can lie far higher."], "caution": "The crystal's structure or ground state is in some doubt; see the notes after the results.", "values": {"unscreened_plasma_energy_of_free_electrons_eV": 2.66, "least_unscreened_plasma_energy_over_polarisations_eV": 2.14, "polarisation_of_plasmon_and_onset": "across c", "lowest_plasmon_eV": 7.28, "interband_onset_eV": null, "reflectance_percent": {"450 nm": 45, "550 nm": 46, "633 nm": 57, "650 nm": 59}, "permittivity_at_633_nm": {"ε1": -5.0, "ε2": 6.3}, "dip_in_reflectance": {"wavelength_nm": 510, "reflectance_percent": 43}, "interband_ε2": {"0.5 eV": 35, "0.75 eV": 33, "1 eV": 27, "1.25 eV": 19, "1.5 eV": 13, "2 eV": 6.0, "3 eV": 4.8, "5 eV": 1.7}, "plasmonic_quality_−ε1/ε2_at_633_nm": 0.79, "colour_CIELAB": {"L*": 74, "a*": 8, "b*": 2, "C*": 8}, "sunlight_absorbed_by_an_opaque_piece_percent": 42, "daylight_through_a_10_nm_film_percent": 54, "width_of_hyperbolic_range_eV": 0.0, "absorption_of_a_small_sphere_in_water_um2_per_um3": {"400 to 700 nm": 43, "700 to 1350 nm": 8.6}, "mean_interband_ε2_from_800_to_2500_nm": 25}, "structure": {"cell": {"a": 4.41, "c": 10.824}, "sites": [["Ba", "2g", 0, 0, 0.3063], ["Sr", "1c", 0.5, 0.5, 0], ["Mg", "1d", 0.5, 0.5, 0.5]], "relaxed_in": "r²SCAN", "starting_structure": "a calculated one from the Alexandria database"}, "ground_state": {"method": "r²SCAN", "program": "dft", "energy_above_hull_meV_per_atom": 26, "magnetic_order": "ferromagnetic", "kind_of_order_is_decided_in_this_method": false}, "notes_on_the_results": {"notes": ["The free electrons' plasma energy is 2.66 eV (2.9 across c and 2.1 along c). The plasmon is given for light polarised across c, where the crystal conducts best. With the transitions between bands, the lowest plasmon lies at 7.28 eV, where that polarisation's ε₁ rises through zero and ε₂, with the free electrons' part, is 0.51. By axis, the lowest plasmons are: 7.28 eV across c and 7.08 eV (a zero at 0.37 eV is too damped) along c.", "For light polarised across c, the ε₂ of the transitions between bands is already over 1 at 0.3 eV, the lowest energy that is looked at, so no onset is given. A clear window, in which it stays under 1 just above the plasmon, is looked for only where the plasmon lies under 5 eV.", "Between 0.5 and 5 eV, a small sphere of it in water absorbs with its most prominent peak at 4.28 eV, where its cross-section for each volume is 113 μm² per μm³ and ε is −1.8 + 2.2i for the polarisation that absorbs most. The sphere's plasmon needs ε₁ near −3.5 and a small ε₂.", "From 7.09 eV to 7.64 eV, ε₁ is negative for one polarisation and positive for another, and that is the widest of several such stretches. But to count as hyperbolic it has to be larger in size than ε₂ in both, and no such range is 0.05 eV wide. Within that stretch it comes nearest at 7.16 eV, where ε is −0.07 + 0.53i across c and 0.02 + 0.63i along c.", "The remaining notes are on the crystal's structure and ground state.", "The magnetic order is undecided, since no order with opposed spins was tried. DFT often gives a metal weak moments that the real one lacks, so this one's may not be real."]}, "run_times": {"this_property": ["r²SCAN single point with independent-particle optics (4 atoms, 968 k-points, 484-point k-mesh for the optics, 91 bands, k·p interpolation between the k-points, spin-polarised): 2.5 min on 4 vCPUs (AMD EPYC)."]}}